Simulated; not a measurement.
{"property": "capture of carriers at a defect's level", "host": "α-quartz SiO₂", "formula": "SiO2", "space_group": "P3_221", "defect": "S on a site of O next to an interstitial Li", "symbol": "S_O–Li_i", "level": "(+1/0)", "series": ["Capture at the levels of S_O–Li_i in α-quartz SiO₂", "Capture at the (+1/0) level of S_O in α-quartz SiO₂, alone and with a neighbouring defect", "Capture at the (+1/0) level of Li_i in α-quartz SiO₂, alone and with a neighbouring defect"], "method": "Every value is calculated by DFT, and not measured, in our plane-wave PAW DFT code. Each is under its method's name: the screened hybrid HSE06; DD-r²SCAN, which is r²SCAN with a share of 1/ε∞ = 0.417 of unscreened exact exchange; the middle-range hybrid HISS; or plain r²SCAN, whose gap is too narrow. The cell has 144 sites, on r²SCAN's lattice, with one mean-value k-point and smooth cutoffs centred on 510 eV (HSE06 and HISS) and 540 eV (DD-r²SCAN and r²SCAN). Each charge's start came from a search of many sites, shapes and spins in r²SCAN and HSE06, on an earlier build. HSE06 relaxed those starts. To find two states that a downhill path joins, one charge's structure is then given the other charge and relaxed. Each method relaxed both states at those spins, and followed each along the line through the minima, with closed shells kept unpolarised. Lower electronic states were searched for at both minima's structures, and not at the other points. The points take a looser SCF tolerance than the default, which moved a test's energy by under 0.2 meV. Where the carrier leaves its orbital on the defect, the difference of the two curves is extended as a straight line. Levels have Kumagai and Oba's correction (Phys. Rev. B 89, 195205), and count from that method's own band edges. The ions beyond the cell are added, as a second vibration that a point charge displaces, to the relaxation energies, Huang–Rhys factors, light, barriers and cross-sections. Cross-sections follow Alkauskas, Yan and Van de Walle (Phys. Rev. B 90, 075202), on each method's anharmonic curves. All take HSE06's electron–phonon coupling with the bands within 26 meV of the edge, uncorrected for the cell's charge, and a point charge's Sommerfeld factor at HSE06's harmonic mean mass. That analysis is by our own code. There is no spin–orbit coupling, dispersion term, vibrational entropy or narrowing of the gap by vibrations.", "lab_check": {"result": "This kind missed most of the marks that were set before it was compared with measurements. Only its levels passed. The figures are HSE06's, mostly for Si, Ge and GaN, and no gate oxide or silicon nitride was checked.", "levels": "Passed in HSE06 and DD-r²SCAN, and missed in the other two. 55 of 57 were found, and missed by 0.13 eV on average (10% of the gap), and by up to 0.67. DD-r²SCAN's missed by 0.13, HISS's by 0.18 and r²SCAN's by 0.28. Differences within a host missed by 0.14 eV, which is 90% of their mean size, though those over 0.2 eV had the right sign in 93% of pairs. The only three in oxides (Ga₂O₃ and ZnO) were all about 0.4 eV too shallow (34 to 71% of their depth). HSE06's gaps of GaN and AlN are 8% too narrow, and the other hybrids' 5 to 16% too wide. Oxides' gaps may be further off.", "relaxation_energies": "Missed. 20 were too large by 0.17 eV on average (53% of the measured mean), as an offset and not a factor, and the other hybrids' were larger still. In GaN about 0.07 eV of that comes from how the measured ones are defined. Changes within a host were good to 28%, and those over 0.1 eV had the right sign in 96% of pairs. Ten phonon energies were 37% too low, largely as they leave out the ions beyond the cell.", "light": "Missed. All 16 energies were too low, by 0.45 eV on average (17%; DD-r²SCAN's missed by 12% and HISS's by 11%) and by up to 1.3 in ZnO, though changes over 0.2 eV within a host all had the right sign. Ten widths in GaN were within 11% on average, but their order was unreliable.", "cross_sections": "Missed badly. 30 of 44 got a value. The 16 that release under three times their relaxation energy were off by a median factor of 10, and by up to 10⁵. The other 14 were off by a median factor of about 6,000, and by up to 10¹⁰ or more, nearly all too low, as were all 7 at attractive centres.", "barriers": "Missed. The cross-sections' own had a value for only 11, which missed by 0.02 eV on average, or as much as their size. Of the 16 classical barriers on the curves, 8 were under 0.1 eV, and the rest were 0.12 to 2.3 eV. So a high barrier or a small cross-section here doesn't show that the real capture is slow."}, "known_error": "A random sample, of 69 levels of 25 defects, was repeated in HSE06 in a cell about twice as large, at one k-point. In gaps over 2 eV the levels moved by 0.3% of the gap on average, the relaxation energies by 1.5% of their mean and the barriers by 5% of theirs. In narrower gaps those were 1.3%, 7% and 27%, the last mostly in a few cases. Cross-sections typically moved under twofold, but at worst by over 10⁵ (in Ge). By the later, fuller set of those repeats, about one in nine distances between the minima, and one in seven Huang–Rhys factors, moved by 10% or more. Searching 26 crossings in all coordinates changed their barriers by about 20% of their mean, and lowered 5 by over 0.1 eV. In a small cell, VASP's HSE06 repeated 172 sums of the two relaxation energies to 0.3% of their mean in the wider gaps, and to 0.5% in the narrower. In one more it ended in another electronic state, and was 55% higher. A barrier that rests on an extended curve is rough. Searching 61 defects again, with three times the random moves, found a lower state at 7 of their 183 stable charges (4%).", "definitions": "Q is the mass-weighted distance along the straight line from the higher charge's minimum (x = 0) to the lower's (x = 1). A charge's relaxation energy is its energy at the other's structure above its own minimum. Its phonon energy is from the cell's curvature along Q about that minimum, and its Huang–Rhys factor counts the phonons in its relaxation. A barrier on the curves is the least classical energy at which the two states meet, with the carrier at its band's edge. Tunnelling or a crossing off the line can make a real activation energy far lower, and a repulsive centre's field adds to it. Marcus's is (released − λ)²/4λ, for the mean relaxation energy λ, where the two are within twofold. A capture is inverted if it releases more than the final charge's relaxation energy. Light's energies are vertical ones, between the level and that band's edge. They're given where they lie in the gap and both charges keep the carrier on the defect, and don't show that it glows. A width is at half height, for a Gaussian. It takes one vibration along the line for all those in the cell, and so is narrower than they would give wherever soft and stiff ones both take part. A cross-section is for direct capture by many phonons alone, into one final structure, and is the coefficient over √(3kT/m), with the density-of-states mass. It leaves out capture through excited or hydrogen-like states, other vibrations, Auger capture and light, so a real one can be far larger. The carrier is taken to be in its band, though many oxides trap holes by themselves. A host's atom between the sites, with an empty site beside it, has sometimes just swung aside by about 1 Å, with its bonds whole. A small v is a vacancy.", "notes_with_values_in_HSE06_unless_they_name_another_method": ["Some of these results are doubtful; see the notes after them."], "band_gap_eV": {"HSE06": 7.82, "DD-r²SCAN": 10.58, "HISS": 8.97, "r²SCAN": 6.61}, "level_above_valence_band_eV": {"HSE06": 6.88, "DD-r²SCAN": 8.54, "HISS": 7.65, "r²SCAN": 5.89}, "distance_between_the_minima_u½Å": {"HSE06": 7.56, "DD-r²SCAN": 7.64, "HISS": 7.72, "r²SCAN": 7.79}, "longest_move_of_an_atom_Å": {"HSE06": 1.02, "DD-r²SCAN": 1.01, "HISS": 1.02, "r²SCAN": 1.04}, "part_of_each_relaxation_energy_from_ions_beyond_the_cell_eV": 0.33, "states": [{"charge": 1, "net_spin_μB": 0, "structure_in_HSE06": "One S lies 0.51 Å from a 2-fold site of O, with 2 Si at 2.09 to 2.10 Å and 1 Li at 2.25 Å. One Li lies between the sites, with 3 O at 1.90 to 2.01 Å, 1 S at 2.25 Å and 2 Si at 2.43 to 2.60 Å. Those two atoms are 2.25 Å apart.", "relaxation_energy_eV": {"HSE06": 4.72, "DD-r²SCAN": 5.03, "HISS": 5.0, "r²SCAN": 4.5}, "phonon_energy_meV": {"HSE06": 49, "DD-r²SCAN": 50, "HISS": 49, "r²SCAN": 49}, "Huang_Rhys_factor": {"HSE06": 92.0, "DD-r²SCAN": 97.0, "HISS": 97.0, "r²SCAN": 88.0}}, {"charge": 0, "net_spin_μB": 1, "structure_in_HSE06": "One Si lies between the sites, with 3 O at 1.58 to 1.66 Å and 1 Li at 2.61 Å. One S lies 0.57 Å from a 2-fold site of O, with 1 Si at 2.01 Å and 1 Li at 2.19 Å. One Li lies between the sites, with 3 O at 1.91 to 2.11 Å, 1 S at 2.19 Å and 1 Si at 2.61 Å. A 4-fold site of Si is empty, 1.33 Å from the Si, 1.81 Å from the S and 1.70 Å from the Li.", "relaxation_is_a_rough_one_from_an_extended_curve_in": "HSE06, DD-r²SCAN, HISS and r²SCAN", "relaxation_energy_eV": {"HSE06": 3.11, "DD-r²SCAN": 3.25, "HISS": 3.0, "r²SCAN": 2.86}, "phonon_energy_meV": {"HSE06": 35, "DD-r²SCAN": 36, "HISS": 36, "r²SCAN": 36}, "Huang_Rhys_factor": {"HSE06": 81.0, "DD-r²SCAN": 83.0, "HISS": 77.0, "r²SCAN": 74.0}}], "electron_capture": {"reaction": "S_O–Li_i(+1) + e⁻ → S_O–Li_i(0)", "centre": "attractive", "energy_released_eV": {"HSE06": 0.95, "DD-r²SCAN": 2.04, "HISS": 1.32}, "barrier_rests_on_an_extended_curve_in": "HSE06, DD-r²SCAN, HISS and r²SCAN", "Marcus's_barrier_eV": {"HSE06": 0.56, "DD-r²SCAN": 0.27, "HISS": 0.45, "r²SCAN": 0.6}, "absorbed_light_that_frees_the_carrier_eV": {"HSE06": 5.67, "DD-r²SCAN": 7.07, "HISS": 6.32, "r²SCAN": 5.22}, "doubts_on_the_cross_section": "An attractive centre often captures much faster through its hydrogen-like states.", "direct_multiphonon_cross_section_at_300_K_cm²": {"HSE06": "under 1e-24", "DD-r²SCAN": 2.6e-16, "HISS": 7e-22, "r²SCAN": "under 1e-24"}, "in_HSE06": {"coupling_eV_per_u½Å": 0.057, "coupling_taken_at": "S_O–Li_i(0)", "Sommerfeld_factor_at_300_K": 25.0}}, "hole_capture": {"reaction": "S_O–Li_i(0) + h⁺ → S_O–Li_i(+1)", "centre": "neutral", "energy_released_eV": {"HSE06": 6.88, "DD-r²SCAN": 8.54, "HISS": 7.65, "r²SCAN": 5.89}, "barrier_on_the_curves_eV": {"DD-r²SCAN": "over 2.5", "HISS": "over 2.5"}, "Marcus's_barrier_eV": {"HSE06": 0.56, "DD-r²SCAN": 1.17, "HISS": 0.83, "r²SCAN": 0.33}, "emitted_light_eV": {"HSE06": 2.16, "DD-r²SCAN": 3.51, "HISS": 2.65, "r²SCAN": 1.39}, "its_width_at_0_K_eV": {"HSE06": 0.6, "DD-r²SCAN": 0.65, "HISS": 0.64, "r²SCAN": 0.55}, "doubts_on_the_cross_section": "The coupling along the line is very weak, as it is where symmetry forbids it, so other vibrations, or a band just past the edge, may carry the capture. In r²SCAN the curves cross close to the minimum at which the coupling was taken, where a coupling that is linear in the move vanishes, so the cross-section may be off tenfold or more, mostly by being too small.", "direct_multiphonon_cross_section_at_300_K_cm²": {"HSE06": "under 1e-24", "DD-r²SCAN": "under 1e-24", "HISS": "under 1e-24", "r²SCAN": 5.5e-22}, "in_HSE06": {"coupling_eV_per_u½Å": 0.0038, "coupling_taken_at": "S_O–Li_i(0)", "Sommerfeld_factor_at_300_K": 1.0}}, "agreement_between_methods": {"the_level_lies": {"in the gap's upper half": "HSE06, DD-r²SCAN, HISS and r²SCAN"}, "the_lower_barrier_on_the_curves_is": {"the electron's": "HSE06, DD-r²SCAN and HISS", "neither, within 0.05 eV or both too high": "r²SCAN"}, "the_electron's_capture_is": {"not inverted": "HSE06, DD-r²SCAN, HISS and r²SCAN"}, "the_hole's_capture_is": {"inverted": "HSE06, DD-r²SCAN, HISS and r²SCAN"}, "range_of_λ_among_the_hybrids_as_percent_of_its_mean": 6}, "atoms_in_HSE06": {"orbital_that_takes_the_carrier": "By Löwdin's projections at x = 0.44 and one k-point, which can make like atoms differ, it has 52% on Si1 (mostly p), 8% on Li1 (mostly s), 6% on O5 (mostly p), 6% on O4 (mostly s) and 6% on O2 (mostly p), and 4% on the half of the atoms that is furthest from the defect.", "bonds_and_near_distances_that_change_most_Å_from_+1_to_0": ["O5–Li1 3.214 → 2.107", "Si1–S1 2.089 → 3.104", "O1–Li1 1.897 → 2.699", "Si3–Li1 2.434 → 2.780", "O3–Li1 2.010 → 1.909", "Si2–S1 2.101 → 2.006"], "columns": "atom | place at x = 0, in Å from the defect's middle | move to x = 1, in Å | moments at x = 0 and 1, in μB | Bader charges likewise", "nearest_atoms": ["S1 | 0.61 0.91 0.24 | 0.00 -0.09 0.07 | 0.00 0.00 | -1.48 -1.46", "Li1 | -0.61 -0.91 -0.24 | -0.53 0.75 -0.31 | 0.00 0.01 | 0.89 0.89", "O1 | 0.13 -2.63 -0.54 | 0.05 0.12 -0.03 | 0.00 0.00 | -1.69 -1.68", "O2 | -1.86 -0.09 1.08 | -0.20 0.05 0.16 | 0.00 0.07 | -1.69 -1.70", "O3 | -1.68 -1.50 -1.84 | -0.05 0.10 -0.04 | 0.00 0.00 | -1.69 -1.69", "Si1 | -1.38 1.41 0.63 | -0.94 0.17 0.36 | 0.00 0.57 | 3.24 2.55", "Si2 | 1.58 1.60 -1.49 | -0.05 -0.12 0.14 | 0.00 0.00 | 3.25 3.21", "Si3 | -1.26 -3.00 -1.32 | 0.04 0.15 0.04 | 0.00 0.00 | 3.34 3.35", "O4 | -1.36 2.47 1.81 | 0.06 0.06 -0.05 | 0.00 0.07 | -1.67 -1.69", "O5 | -2.21 1.84 -0.66 | -0.07 -0.24 -0.01 | 0.00 0.07 | -1.67 -1.69", "O6 | -3.64 0.28 2.96 | -0.13 -0.15 0.24 | 0.00 0.02 | -1.67 -1.68"]}, "curves_in_HSE06": {"columns": "x | Q in u½Å | the cell's energy in eV above its own minimum, of S_O–Li_i(+1) | of S_O–Li_i(0). Brackets mark a point that the curve leaves out, as one charge's electrons are changing their state there or before it, and a dash one that wasn't obtained.", "points": ["-0.33 | -2.53 | 2.640 | (3.395)", "-0.26 | -1.95 | 1.433 | (2.227)", "-0.18 | -1.35 | 0.629 | (1.433)", "-0.10 | -0.78 | 0.194 | (1.001)", "0.00 | 0.00 | 0.000 | (0.803)", "0.11 | 0.84 | 0.173 | (0.948)", "0.22 | 1.68 | 0.599 | (1.260)", "0.33 | 2.52 | 1.159 | (1.418)", "0.44 | 3.36 | 1.758 | 1.312", "0.56 | 4.20 | 2.337 | 1.038", "0.67 | 5.04 | 2.873 | 0.693", "0.78 | 5.88 | 3.379 | 0.355", "0.89 | 6.72 | 3.880 | 0.100", "1.00 | 7.56 | 4.388 | 0.000", "1.14 | 8.59 | 5.084 | 0.175", "1.25 | 9.43 | 5.810 | 0.617", "1.37 | 10.33 | 6.800 | 1.413", "1.49 | 11.25 | 8.126 | 2.618"]}, "host_crystal": {"primitive_cell_Å": ["4.9192 0.0000 0.0000", "-2.4596 4.2602 0.0000", "0.0000 0.0000 5.4160"], "supercell_matrix": [[-2, 1, 0], [-2, -3, 0], [2, 1, 2]], "nearest_image_Å": 13, "means_over_directions_in_r²SCAN": {"optical_permittivity": 2.4, "static_permittivity": 4.5, "mean_longitudinal_optical_phonon_meV": 124}, "masses_of_one_band_and_valley_in_HSE06": {"electron": {"density_of_states": 0.49, "harmonic_mean": 0.49}, "hole": {"density_of_states": 4.2, "harmonic_mean": 3.0}}}, "notes_on_the_results": {"notes_with_values_in_HSE06_unless_they_name_another_method": ["At the other charge's structure S_O–Li_i(+1) has a lower electronic state than the one whose values are given: by 0.07 eV in HSE06 (net spin 0 μB) and 0.13 eV in r²SCAN (net spin 0 μB).", "In the search for starts this pair at +1 lay above its separated parts at every Fermi level, so there it isn't bound, and would last only while they can't move.", "In HSE06, DD-r²SCAN, HISS and r²SCAN an atom moves by over 0.6 Å, so one straight vibration describes the change only roughly.", "In DD-r²SCAN and HISS the bound on the hole's barrier holds only on this straight line. Two parabolas with the mean relaxation energy would cross at under half that height, so a bent path may be far lower.", "A level that involves a strongly relaxed state can depend on the cell. "]}, "run_times": ["HSE06 relaxation and search for lower electronic states in our DFT code, 3 runs (145 atoms): 17 to 33 s each on one H100.", "HSE06 in our DFT code: both charges' relaxations, the points of both curves, and the searches for lower electronic states (145 atoms): 188 s on one H100.", "HSE06 relaxation of the perfect supercell, and band edges in the primitive cell, in our DFT code (144 atoms): 15 s on one H200.", "HSE06 electron–phonon couplings with the band edges in our DFT code (145 atoms): 73 s on one H100.", "DD-r²SCAN in our DFT code: both charges' relaxations, the points of both curves, and the searches for lower electronic states (145 atoms): 234 s on one H100.", "DD-r²SCAN relaxation of the perfect supercell, and band edges in the primitive cell, in our DFT code (144 atoms): 14 s on one H200.", "HISS in our DFT code: both charges' relaxations, the points of both curves, and the searches for lower electronic states (145 atoms): 366 s on one H100.", "HISS relaxation of the perfect supercell, and band edges in the primitive cell, in our DFT code (144 atoms): 24 s on one H200.", "r²SCAN in our DFT code: both charges' relaxations, the points of both curves, and the searches for lower electronic states (145 atoms): 762 s on 32 vCPUs (AMD EPYC 9755).", "r²SCAN relaxation of the perfect supercell, and band edges in the primitive cell, in our DFT code (144 atoms): 10 s on 32 vCPUs (AMD EPYC)."]}